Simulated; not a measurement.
{"formula": "Sc2Ni2Cu", "space_group": "Immm", "property": "plasma frequency and Fermi velocity", "method": {"name": "r²SCAN", "program": "The DFT code and BoltzTraP2 26.3.1", "known_error": "In our tests on 28 metals, its plasma frequencies missed the measured ones by 13% in the median and were mostly too high, most of all in the magnets Fe and FeSn, at 1.7 and 2.6 times the measured."}, "notes": ["BoltzTraP2 interpolated the bands from 3263 irreducible k-points. The sums over the Fermi surface are at 300 K, without spin–orbit coupling. The plasma frequency is Drude's, unscreened. All electrons are taken to have one mean free path λ, which isn't calculated. Correlations that make electrons heavier are left out."], "structure": {"cell": {"a": 3.999, "b": 5.115, "c": 7.441}, "sites": [["Sc", "4i", 0, 0, 0.2951], ["Ni", "4g", 0, 0.2708, 0], ["Cu", "2b", 0, 0.5, 0.5]], "relaxed_in": "r²SCAN", "starting_structure": "a calculated one from the Alexandria database"}, "values": {"plasma_frequency_eV": 3.49, "rms_fermi_velocity_1e5_m_per_s": 3.46, "resistivity_times_mean_free_path_1e-16_ohm_m2": 15.4, "lowest_plasma_frequency_eV": 2.56, "highest_plasma_frequency_eV": 4.64, "resistivity_times_mean_free_path_along_best_axis_1e-16_ohm_m2": 9.67, "resistivity_times_mean_free_path_along_worst_axis_1e-16_ohm_m2": 24.5}, "ground_state": {"method": "r²SCAN", "program": "dft", "energy_above_hull_meV_per_atom": 1, "magnetic_order": "none"}, "notes_on_the_results": {"notes": ["The plasma frequency is 4.64 eV along a, 2.90 along c and 2.56 along b, with a root mean square of 3.49. On their own k-mesh, these sums have 0.59 states per eV and atom at the Fermi level.", "The resistivity times λ is 9.67 × 10⁻¹⁶ Ω m² along a, 19.9 along c and 24.5 along b, with a harmonic mean of 15.4."]}, "run_times": {"this_property": ["r²SCAN single point with band energies, 5 runs (5 atoms, 576 k-points): from 15 s (bands at 188 k-points) to 25 s (bands at 497 k-points) on 4 vCPUs (AMD EPYC), summing to 96 s.", "r²SCAN single point with band energies, 3 runs (5 atoms, 576 k-points): from 15 s (bands at 1,106 k-points) to 20 s (bands at 1,632 k-points) on 16 vCPUs (AMD EPYC), summing to 52 s.", "BoltzTraP2, band interpolation and Boltzmann transport, 3 runs (5 atoms, 5 bands): from 5 s (188 irreducible k-points) to 10 s (1,106 irreducible k-points) on 4 vCPUs (AMD EPYC), summing to 21 s.", "BoltzTraP2, band interpolation and Boltzmann transport (5 atoms, 5 bands, 3,263 irreducible k-points): 45 s on 32 vCPUs (AMD EPYC).", "Together these used 46 vCPU-minutes."]}}